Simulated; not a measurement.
{"formula": "MnPdPt4As", "space_group": "P4/mmm", "property": "electric field gradients and quadrupole couplings", "method": {"name": "r²SCAN", "program": "dft", "known_error": "In our tests on 74 crystals, none a known magnet or with a U, 83 quadrupole couplings lay typically 10% from the measured ones, but small ones can be far off, and in four salts with nearly degenerate d orbitals Fe's Mössbauer splittings were mostly 1.6 to 3 times too large."}, "notes": ["The gradients are for atoms at rest. Vzz is the tensor's principal value of largest size. A coupling is the size of eQVzz/h, for the isotope's tabulated quadrupole moment Q (Stone, IAEA, INDC(NDS)-0833, 2021).", "Spin–orbit coupling is left out, which can move the gradients at and beside Pt. In our tests it moved some heavy elements' by next to nothing, and Bi's in Bi₂Se₃ by over half.", "The gradients are those of the magnetic state, whose order, uneven filling of the orbitals or slight distortion can give a site a gradient or an asymmetry that the structure's symmetry forbids. Where it makes a site's atoms differ, the largest is given. An NQR line leaves out the hyperfine field of that order, which would split it.", "The remaining notes are on the crystal's structure and ground state.", "r²SCAN can give a metal moments that are too large, or that the real one lacks, and can choose the wrong order."], "caution": "Some of these results are doubtful; see the notes after them.", "structure": {"cell": {"a": 3.948, "c": 7.069}, "sites": [["Mn", "1a", 0, 0, 0], ["Pd", "1c", 0.5, 0.5, 0], ["Pt", "4i", 0, 0.5, 0.2777], ["As", "1d", 0.5, 0.5, 0.5]], "relaxed_in": "r²SCAN", "starting_structure": "a calculated one from the Open Quantum Materials Database"}, "values": {"sites": {"Mn": {"Vzz_1e21_V_per_m2": -0.74, "asymmetry": 0.0, "isotope": "55Mn", "quadrupole_coupling_size_MHz": 5.92, "highest_NQR_line_MHz": 1.78}, "Pd": {"Vzz_1e21_V_per_m2": null}, "Pt": {"Vzz_1e21_V_per_m2": null}, "As": {"Vzz_1e21_V_per_m2": 2.65, "asymmetry": 0.0, "Vzz_axis": "along c", "isotope": "75As", "quadrupole_coupling_size_MHz": 19.9, "highest_NQR_line_MHz": 9.97}}}, "ground_state": {"method": "r²SCAN", "program": "dft", "energy_above_hull_meV_per_atom": 17, "magnetic_order": "ferromagnetic"}, "notes_on_the_results": {"notes": ["In 10²¹ V/m², Vzz comes out as −2.07 (asymmetry 0.00) at Pd and +6.79 (asymmetry 0.55) at Pt. That isn't given as a value, since it's what is left of large parts that cancel, on which our codes have disagreed.", "By Löwdin's projections, As's p orbital along the axis of Vzz holds 1.14 electrons, and the two across it 1.18 each on average. These counts move charge from anions to cations, so they compare only between sites with like neighbours, and to about 0.03 electron. In our tests an imbalance of under 0.2 electron followed the gradient poorly.", "At Mn, a coarser mesh of k-points may change the gradient by up to a quarter, or by 0.04 × 10²¹ V/m² where it is small."]}, "run_times": {"this_property": ["r²SCAN single point with electric field gradients, 2 runs (7 atoms, spin-polarised): 35 s (1,690 k-points) and 61 s (3,584 k-points) on 16 vCPUs (AMD EPYC).", "r²SCAN single point (7 atoms, 784 k-points, spin-polarised): 91 s on 4 vCPUs (AMD EPYC).", "Together these used 32 vCPU-minutes."]}}